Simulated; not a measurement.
{"series": "dissociative adsorption, as the site changes (reaction: Ga(CH₃)₃(g) → Ga(CH₃)₂* + CH₃*; crystal: GaAs; face: (110); cover of the other sites: none)", "what_changes": "the site", "about": "These values are gathered from the members' own records, and the series may have further members that aren't given here. A pair of members is compared in the methods that have both. The methods disagree on it if two put it in opposite orders, each by more than any stated margin, and it's otherwise too close to tell if one is within that margin. Signs are counted likewise. A percentage is null where the mean size is within the margin. Agreement between methods doesn't show that they're right.", "quantities": [{"quantity": "the reaction energy, in eV", "methods_and_checks": ["Plane-wave PAW DFT on slabs in the DFT code, with no zero-point terms. A learned potential proposed the structures, r²SCAN+rVV10 converged them, and any other method is a single point on those. This sort of step missed our check against measurements. Against 3 measured activation energies of hydrides' and HCl's sticking on Si(001) and Ge(001), with zero-point terms added and the lowest of our mechanisms for each, r²SCAN+rVV10 was off by 0.33 eV on average (98% of their mean size), and too low in each. On the same structures the error was 0.26 eV (77%) in HSE06-D3(BJ), 0.21 eV (62%) in rev-vdW-DF2, 0.19 eV (57%) in RPBE. An apparent activation energy of sticking is only a rough measure of the saddle's energy from the gas. RPBE has no dispersion term, so can put a state that dispersion binds, as it does a large adsorbed molecule, far too high. The methods' agreement is therefore also counted without it."], "members": [{"member": "at two bonded surface atoms (bare Ga and bare As)", "note": "Its own record lists a doubt. A deeper minimum, in which a bond had already parted, isn't counted.", "r²SCAN+rVV10": -1.41, "HSE06-D3(BJ)": -1.64, "rev-vdW-DF2": -1.14, "RPBE": -0.08, "ωB97M-V": -1.48}, {"member": "at two top atoms that face each other across a trough (bare Ga and bare As)", "note": "Its own record lists a doubt.", "r²SCAN+rVV10": -1.14, "HSE06-D3(BJ)": -1.29, "rev-vdW-DF2": -0.87, "RPBE": 0.1, "ωB97M-V": -1.1}], "agreement": {"margin": 0.03, "all methods but RPBE": {"on_each_member's_sign": {"agree": 2, "disagree": 0}, "on_each_pair's_order": {"agree": 1, "disagree": 0}}, "all methods": {"on_each_member's_sign": {"agree": 1, "disagree": 1}, "on_each_pair's_order": {"agree": 1, "disagree": 0}}, "HSE06-D3(BJ) against r²SCAN+rVV10": {"on_each_member's_sign": {"agree": 2, "disagree": 0}, "on_each_pair's_order": {"agree": 1, "disagree": 0}, "mean_difference": -0.19, "mean_absolute_difference_as_percent_of_the_mean_size": 14.9, "mean_absolute_difference_in_changes_between_members_as_percent_of_their_mean_size": 29.6}, "rev-vdW-DF2 against r²SCAN+rVV10": {"on_each_member's_sign": {"agree": 2, "disagree": 0}, "on_each_pair's_order": {"agree": 1, "disagree": 0}, "mean_difference": 0.27, "mean_absolute_difference_as_percent_of_the_mean_size": 21.2, "mean_absolute_difference_in_changes_between_members_as_percent_of_their_mean_size": 0.0}, "ωB97M-V against r²SCAN+rVV10": {"on_each_member's_sign": {"agree": 2, "disagree": 0}, "on_each_pair's_order": {"agree": 1, "disagree": 0}, "mean_difference": -0.015, "mean_absolute_difference_as_percent_of_the_mean_size": 4.3, "mean_absolute_difference_in_changes_between_members_as_percent_of_their_mean_size": 40.7}, "RPBE against r²SCAN+rVV10": {"on_each_member's_sign": {"agree": 1, "disagree": 1}, "on_each_pair's_order": {"agree": 1, "disagree": 0}, "mean_difference": 1.28, "mean_absolute_difference_as_percent_of_the_mean_size": 100.8, "mean_absolute_difference_in_changes_between_members_as_percent_of_their_mean_size": 33.3}}}]}